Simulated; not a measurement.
{"formula": "RbDy2Ag3Te5", "space_group": "Cmcm", "property": "orbital make-up of the electronic states", "method": {"name": "r²SCAN+rVV10, with Löwdin's projections of the states", "program": "our DFT code", "known_error": "In our tests on 61 crystals, our DFT code and VASP agreed within 0.05 eV on a centre and 1 point on a share nine times in ten, but another choice of orbitals often changes a share by 10 to 60% of itself, and typically moves a centre by 0.1 eV, or by 0.3 for an early metal's d and 0.7 for a metal's p."}, "notes": ["Our DFT code projects the states on free atoms' orbitals, made orthogonal by Löwdin's method, and our own script averages over energy, so counts and shares are approximate.", "A shell's centre is the mean energy of the middle 80% of its filled states, over all its element's atoms, and its marks are the means around their 10% and 90% points. Its count includes its share of the bonds, so a formally empty shell has one too.", "Energies are from the valence-band top, and states are counted down to −12 eV, or −17 for Rb 4p, Dy 5d, Te 5s and Te 5p. A shell may have gaps between its marks, so its centre is a mean and needn't be a level. Weight in a distant band can pull a mark far out, and the centre too.", "The shares of the highest filled and the lowest empty state are means over any states that are degenerate with them. Those within 0.3 eV can differ, since a flatter band nearby can outweigh that state.", "The rest of the states lies in shells that aren't named, such as most elements' outer s, or in no orbital, as between the atoms. Most metals' empty p shells aren't projected on, so their neighbours' counts and shares take in part of that weight.", "The d shell of Dy is wide enough to take in part of the neighbours' states, so its weight in the filled states can be too high.", "These states are calculated without spin–orbit coupling, which would split Rb 4p and Te 5p.", "The remaining notes are on the crystal's structure and ground state.", "Dy is calculated as trivalent, with its 4f electrons held in the core, so their moment and levels are left out. Its PAW file is pslibrary's, regenerated with an added f projector that was set by agreement with VASP.", "r²SCAN+rVV10 puts Cu's and Ag's filled d levels too high, so such a compound's gap is typically 0.6 to 1.1 eV too narrow, and can close.", "With spin–orbit coupling a gap in r²SCAN+rVV10 is usually too narrow, so it needn't be nearer the real one than the gap without.", "The ground state's values with spin–orbit coupling are our DFT code's without it, plus the changes that VASP finds in r²SCAN, since our DFT code can't add it with our PAW files that hold 4f electrons in the core."], "caution": "The crystal's structure or ground state is in some doubt; see the notes after the results.", "values": {"filled_shells": {"Rb 4p": {"electrons_per_atom": 6.0, "centre_eV": -11.54, "lower_mark_eV": -11.8, "upper_mark_eV": -11.1}, "Ag 4d": {"electrons_per_atom": 9.9, "centre_eV": -4.47, "lower_mark_eV": -5.2, "upper_mark_eV": -2.8}, "Dy 5d": {"electrons_per_atom": 2.0, "centre_eV": null, "lower_mark_eV": null, "upper_mark_eV": -1.3}, "Te 5s": {"electrons_per_atom": 1.8, "centre_eV": -11.2, "lower_mark_eV": -11.8, "upper_mark_eV": -8.8}, "Te 5p": {"electrons_per_atom": 4.7, "centre_eV": -2.62, "lower_mark_eV": -5.0, "upper_mark_eV": -1.0}}, "shares_within_0.3_eV_of_the_valence_band_top_percent": {"Te 5p": 81, "Ag 4d": 13, "Dy 5d": 4, "the rest": 2}, "shares_within_0.3_eV_of_the_conduction_band_bottom_percent": {"Dy 5d": 67, "Te 5p": 10, "Ag 4d": 2, "Te 5s": 2, "the rest": 18}, "shares_of_the_highest_filled_state_percent": {"Te 5p": 85, "Ag 4d": 13, "Dy 5d": 1, "the rest": 2}, "shares_of_the_lowest_empty_state_percent": {"Dy 5d": 64, "Te 5p": 8, "Te 5s": 4, "Ag 4d": 2, "the rest": 22}}, "structure": {"cell": {"a": 4.519, "b": 15.975, "c": 18.305}, "sites": [["Rb", "4c", 0, 0.0563, 0.25], ["Ag", "4c", 0, 0.3351, 0.25], ["Ag", "8f", 0, 0.416, 0.5296], ["Dy", "8f", 0, 0.1912, 0.5949], ["Te", "4c", 0, 0.7364, 0.25], ["Te", "8f", 0, 0.1754, 0.0724], ["Te", "8f", 0, 0.4388, 0.1232]], "relaxed_in": "r²SCAN+rVV10", "starting_structure": "a measured one from the Crystallography Open Database"}, "ground_state": {"method": "r²SCAN+rVV10", "program": "our DFT code", "energy_above_hull_meV_per_atom": 0, "magnetic_order_without_4f_moments": "none"}, "notes_on_the_results": {"notes": ["Part of Dy 5d lies far down, among the s bands, which pull its lower mark down to −9.3 eV, and can pull its centre too, which comes out at −3.13 eV, so neither is given as a value.", "The highest energy at which Rb 4p holds most of the states is −11.42 eV, with no empty range between that and the next filled states.", "The remaining notes are on the crystal's structure and ground state.", "The ground state's band edges weren't searched for again with spin–orbit coupling, so its gap with that may be too wide."]}, "run_times": {"this_property": ["Our DFT code, r²SCAN+rVV10 single point with density of states (22 atoms, 108 k-points, 507-point k-mesh for the density of states): 1.9 min on 16 vCPUs (AMD EPYC)."]}}